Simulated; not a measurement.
{"series": "Ag through monolayer 1H-MoS₂ with two S vacancies, one in each face and as close as they can be, under biaxial tension", "what_changes": "the strain", "about": "These values are gathered from the members' own records, and the series may have further members that aren't given here. A pair of members is compared in the methods that have both. The methods disagree on it if two put it in opposite orders, each by more than any stated margin, and it's otherwise too close to tell if one is within that margin. Signs are counted likewise. A percentage is null where the mean size is within the margin. Agreement between methods doesn't show that they're right.", "quantities": [{"quantity": "the barrier for one neutral atom to pass through, from where it lands on the upper face (0 where it falls into the opening; a low one can hide a deep trap, as it leaves out the energy to get away), in eV", "methods_and_checks": ["Plane-wave PAW DFT in our DFT code, on a neutral, free-standing sheet. r²SCAN+rVV10 (in TaS₂ and NbS₂, rev-vdW-DF2) relaxed the minima and paths, which the learned potential PET-MAD-S 1.6 proposed, and the other functionals are single points at its structures. The barriers are unchecked, as we found no measured one for a metal's passage through a known opening. Against related measurements, mostly on supported sheets or bulk crystals, r²SCAN+rVV10 missed two of our marks. Taking a top under the free atom's energy plus 0.3 eV as passable, it gave 4 of 5 reported outcomes (3 of them inferred with DFT's help), but not the only one that was blocked, Au at bilayer silica. For K on graphene it gave a binding 46% (0.46 eV) stronger, and a height just over 7% lower, than those on graphite, against marks of 25% and 7%. It met our marks on 6 bond lengths in graphene's holes (1.2% off on average; 4 are EXAFS fits of N-doped carbon powders) and on adatoms' sites and magnetism (5 of 6 right, but not Co's site). The search can miss a lower path or minimum. A second one, with other random starts and twice the effort, moved 5 of 58 random cases' barriers by over 0.1 eV: one down by 0.4 eV (53%), and four up by 8 to 14%. Another learned potential led DFT to a barrier over 0.1 eV lower in 2 of 27 (by 4 to 5%), and to such a deeper minimum in 1 of 28 (by 7% of its binding). Cells about twice as large moved 10 barriers by 0.05 eV on average (1.5% of their mean, but 45% of the smallest), and their binding energies by up to 7%, though the cases that depend most on the k-mesh weren't among them. In 4 cases VASP, on the same structures, differed by up to 0.02 eV in the barrier (at most 8%) and up to 0.13 eV in the binding energy (29% of that one)."], "members": [{"member": "0%", "r²SCAN+rVV10": 4.27, "HSE06+rVV10": 4.0, "rev-vdW-DF2": 4.21, "RPBE": 4.63}, {"member": "2%", "r²SCAN+rVV10": 2.88, "HSE06+rVV10": 2.51, "rev-vdW-DF2": 2.86, "RPBE": 3.27}, {"member": "4%", "note": "In r²SCAN+rVV10 the cell's moment is 1 μB at the upper landing and 3 at the top, so the barrier assumes that the spin changes freely on the way.", "r²SCAN+rVV10": 1.69, "HSE06+rVV10": 1.39, "rev-vdW-DF2": 1.91, "RPBE": 2.0}, {"member": "6%", "note": "In r²SCAN+rVV10 the opening holds the atom 1.9 eV more tightly than the perfect sheet does, so getting away costs more than passing.", "r²SCAN+rVV10": 0.82, "HSE06+rVV10": 0.36, "rev-vdW-DF2": 1.3, "RPBE": 1.64}], "agreement": {"margin": 0.1, "all methods": {"on_each_member's_sign": {"agree": 4, "disagree": 0}, "on_each_pair's_order": {"agree": 6, "disagree": 0}}, "HSE06+rVV10 against r²SCAN+rVV10": {"on_each_member's_sign": {"agree": 4, "disagree": 0}, "on_each_pair's_order": {"agree": 6, "disagree": 0}, "mean_difference": -0.35, "mean_absolute_difference_as_percent_of_the_mean_size": 14.5, "mean_absolute_difference_in_changes_between_members_as_percent_of_their_mean_size": 5.5}, "rev-vdW-DF2 against r²SCAN+rVV10": {"on_each_member's_sign": {"agree": 4, "disagree": 0}, "on_each_pair's_order": {"agree": 6, "disagree": 0}, "mean_difference": 0.155, "mean_absolute_difference_as_percent_of_the_mean_size": 8.1, "mean_absolute_difference_in_changes_between_members_as_percent_of_their_mean_size": 16.1}, "RPBE against r²SCAN+rVV10": {"on_each_member's_sign": {"agree": 4, "disagree": 0}, "on_each_pair's_order": {"agree": 6, "disagree": 0}, "mean_difference": 0.47, "mean_absolute_difference_as_percent_of_the_mean_size": 19.5, "mean_absolute_difference_in_changes_between_members_as_percent_of_their_mean_size": 13.5}}}, {"quantity": "the atom's binding energy in the deepest minimum that was found at the opening with the sheet's atoms in their places, from the free atom (positive where it binds), in eV", "methods_and_checks": ["Plane-wave PAW DFT in our DFT code, on a neutral, free-standing sheet. r²SCAN+rVV10 (in TaS₂ and NbS₂, rev-vdW-DF2) relaxed the minima and paths, which the learned potential PET-MAD-S 1.6 proposed, and the other functionals are single points at its structures. The barriers are unchecked, as we found no measured one for a metal's passage through a known opening. Against related measurements, mostly on supported sheets or bulk crystals, r²SCAN+rVV10 missed two of our marks. Taking a top under the free atom's energy plus 0.3 eV as passable, it gave 4 of 5 reported outcomes (3 of them inferred with DFT's help), but not the only one that was blocked, Au at bilayer silica. For K on graphene it gave a binding 46% (0.46 eV) stronger, and a height just over 7% lower, than those on graphite, against marks of 25% and 7%. It met our marks on 6 bond lengths in graphene's holes (1.2% off on average; 4 are EXAFS fits of N-doped carbon powders) and on adatoms' sites and magnetism (5 of 6 right, but not Co's site). The search can miss a lower path or minimum. A second one, with other random starts and twice the effort, moved 5 of 58 random cases' barriers by over 0.1 eV: one down by 0.4 eV (53%), and four up by 8 to 14%. Another learned potential led DFT to a barrier over 0.1 eV lower in 2 of 27 (by 4 to 5%), and to such a deeper minimum in 1 of 28 (by 7% of its binding). Cells about twice as large moved 10 barriers by 0.05 eV on average (1.5% of their mean, but 45% of the smallest), and their binding energies by up to 7%, though the cases that depend most on the k-mesh weren't among them. In 4 cases VASP, on the same structures, differed by up to 0.02 eV in the barrier (at most 8%) and up to 0.13 eV in the binding energy (29% of that one)."], "members": [{"member": "0%", "r²SCAN+rVV10": 2.54, "HSE06+rVV10": 2.6, "rev-vdW-DF2": 2.13, "RPBE": 1.37}, {"member": "2%", "r²SCAN+rVV10": 2.76, "HSE06+rVV10": 2.86, "rev-vdW-DF2": 2.34, "RPBE": 1.58}, {"member": "4%", "r²SCAN+rVV10": 3.01, "HSE06+rVV10": 3.17, "rev-vdW-DF2": 2.56, "RPBE": 1.8}, {"member": "6%", "r²SCAN+rVV10": 3.36, "HSE06+rVV10": 3.65, "rev-vdW-DF2": 2.78, "RPBE": 2.0}], "agreement": {"margin": 0.1, "all methods": {"on_each_member's_sign": {"agree": 4, "disagree": 0}, "on_each_pair's_order": {"agree": 6, "disagree": 0}}, "HSE06+rVV10 against r²SCAN+rVV10": {"on_each_member's_sign": {"agree": 4, "disagree": 0}, "on_each_pair's_order": {"agree": 6, "disagree": 0}, "mean_difference": 0.153, "mean_absolute_difference_as_percent_of_the_mean_size": 5.2, "mean_absolute_difference_in_changes_between_members_as_percent_of_their_mean_size": 27.7}, "rev-vdW-DF2 against r²SCAN+rVV10": {"on_each_member's_sign": {"agree": 4, "disagree": 0}, "on_each_pair's_order": {"agree": 6, "disagree": 0}, "mean_difference": -0.465, "mean_absolute_difference_as_percent_of_the_mean_size": 15.9, "mean_absolute_difference_in_changes_between_members_as_percent_of_their_mean_size": 19.9}, "RPBE against r²SCAN+rVV10": {"on_each_member's_sign": {"agree": 4, "disagree": 0}, "on_each_pair's_order": {"agree": 6, "disagree": 0}, "mean_difference": -1.23, "mean_absolute_difference_as_percent_of_the_mean_size": 42.2, "mean_absolute_difference_in_changes_between_members_as_percent_of_their_mean_size": 22.1}}}]}